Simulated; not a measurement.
{"formula": "Sc2PtCu", "space_group": "P4/mmm", "property": "orbital make-up of the electronic states", "method": {"name": "r²SCAN, with Löwdin's projections of the states", "program": "our DFT code", "known_error": "In our tests on 61 crystals, our DFT code and VASP agreed within 0.05 eV on a centre and 1 point on a share nine times in ten, but another choice of orbitals often changes a share by 10 to 60% of itself, and typically moves a centre by 0.1 eV, or by 0.3 for an early metal's d and 0.7 for a metal's p."}, "notes": ["Our DFT code projects the states on free atoms' orbitals, made orthogonal by Löwdin's method, and our own script averages over energy, so counts and shares are approximate.", "A shell's centre is the mean energy of the middle 80% of its filled states, over all its element's atoms, and its marks are the means around their 10% and 90% points. Its count includes its share of the bonds, so a formally empty shell has one too.", "Energies are from the Fermi level, and states are counted down to −12 eV, or −17 for Sc 3d. A shell may have gaps between its marks, so its centre is a mean and needn't be a level. Weight in a distant band can pull a mark far out, and the centre too.", "Densities of states are of both spins, and are converged to about 5%, except beside narrow peaks and in dips. Those at the Fermi level are averaged over about 0.1 eV, so beside a steep edge they take in its tail.", "The rest of the states lies in shells that aren't named, such as most elements' outer s, or in no orbital, as between the atoms. Most metals' empty p shells aren't projected on, so their neighbours' counts and shares take in part of that weight.", "The d shell of Sc is wide enough to take in part of the neighbours' states, so its weight in the filled states and at the Fermi level can be too high.", "These states are calculated without spin–orbit coupling, which would split Pt 5d."], "values": {"filled_shells": {"Sc 3d": {"electrons_per_atom": 1.9, "centre_eV": -2.44, "lower_mark_eV": -4.8, "upper_mark_eV": -0.3}, "Pt 5d": {"electrons_per_atom": 9.0, "centre_eV": -3.92, "lower_mark_eV": -4.8, "upper_mark_eV": -2.6}, "Cu 3d": {"electrons_per_atom": 9.7, "centre_eV": -3.23, "lower_mark_eV": -3.9, "upper_mark_eV": -2.6}}, "states_at_the_fermi_level_per_eV_per_atom": 0.65, "mean_states_per_eV_per_atom_in_ranges_from_the_fermi_level": {"−1.5 to 0 eV": 0.5, "−0.3 to 0 eV": 0.63, "0 to 0.3 eV": 0.67, "0 to 1.5 eV": 0.89}, "shares_at_the_fermi_level_percent": {"Sc 3d": 55, "Pt 5d": 7, "Cu 3d": 5, "the rest": 32}, "states_at_the_fermi_level_per_eV_per_atom_of_its_element": {"Sc 3d": 0.72, "Pt 5d": 0.19, "Cu 3d": 0.14}}, "structure": {"cell": {"a": 4.593, "c": 3.286}, "sites": [["Sc", "2e", 0, 0.5, 0.5], ["Pt", "1a", 0, 0, 0], ["Cu", "1c", 0.5, 0.5, 0]], "relaxed_in": "r²SCAN", "starting_structure": "a calculated one from the Open Quantum Materials Database"}, "ground_state": {"method": "r²SCAN", "program": "our DFT code", "energy_above_hull_meV_per_atom": 18, "magnetic_order": "none"}, "notes_on_the_results": {"notes": ["Within 1.5 eV of the Fermi level the density of states, per eV and atom and averaged over about 0.1 eV, is highest (1.69) at the upper end of that range. Within 1.5 eV of the Fermi level it is lowest (0.27) at −1.45 eV.", "The remaining notes are on the crystal's structure and ground state.", "The crystal lies 18 meV per atom above another structure of this formula, one from the Materials Project in space group Fm-3m."]}, "run_times": {"this_property": ["Our DFT code, r²SCAN single point with density of states (4 atoms, 704 k-points, 3,920-point k-mesh for the density of states): 20 s on 4 vCPUs (Intel Xeon)."]}}